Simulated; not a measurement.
{"formula": "AgBi3O2(PO4)2", "space_group": "P1", "property": "point defect", "of": {"defect": "Sn on Bi's site", "site": ["Bi", "1a", 0.18, 0.5857, 0.072]}, "method": {"name": "r²SCAN supercell at one k-point, searched from several starting structures in PBEsol, relaxed in VASP, given its energies by single points in our DFT code, corrected for its size, and set against HSE06's band edges", "program": "VASP 6.6.1 for the supercells' structures, with our DFT code for their energies, our DFT code for the band edges and the permittivity, and pydefect 0.10.1 for the correction", "known_error": "Twenty donors' levels were 0.15 eV from measured ones on average, but the seven deeper than 0.1 eV were 0.4 off and the worst 1.4; formation energies were 0.5 eV off for Schottky and Frenkel pairs, nearly all in halides, and a like calculation of neutral oxygen vacancies was 0.8 eV off. All those tests but the oxygen vacancies' had VASP's energies for the supercells, and not our DFT code's. The cells weren't relaxed again in our DFT code, which would usually change the energies only slightly. A capture's relaxation and emission peak are more sensitive to that."}, "notes": ["Only the nearest neighbours are listed, so longer bonds may be left out. In such a compound of Bi, HSE06's gap may be too wide as well as too narrow, and the levels' depths err with it. The edges' error also passes into the formation energies of charged states, and of those with a shallow or localised carrier.", "The remaining notes are on the crystal's structure and ground state.", "r²SCAN puts Cu's and Ag's filled d levels too high, so such a compound's gap is typically 0.8 to 1.5 eV too narrow, and can close.", "With spin–orbit coupling a gap in r²SCAN is usually too narrow, so it needn't be nearer the real one than the gap without."], "caution": "Some of these results are doubtful; see the notes after them.", "values": {"host_band_gap_eV": 3.72, "stable_charges": [1, -1], "transition_levels": [{"charges": "+1/-1", "above_valence_band_eV": 1.52, "below_conduction_band_eV": 2.2}], "formation_energy_with_fermi_level_at_valence_band_top_eV": {"+1": 0.81, "0": 2.47, "-1": 3.85}, "formation_energy_with_fermi_level_in_mid_gap_eV": 1.99, "growth_for_these_energies": {"chemical_potentials_from_elements_at_0_K_eV": {"Sn": -4.66, "Bi": -2.5}, "in_equilibrium_with": ["elemental Ag", "solid AgBi₆O₄(PO₄)₄ (structure by analogy)", "solid Bi₃O₃(PO₄) (structure by analogy)", "solid BiPO₄ from the Materials Project", "solid Bi₂Sn₂O₇ from OQMD"]}, "capture_of_a_carrier": {"charge_before": 0, "captures": "electron", "zero_phonon_line_eV": 2.34, "relaxation_energy_eV": 1.11, "mean_phonon_energy_meV": 58, "huang_rhys_factor": 19.2, "classical_barrier_to_nonradiative_capture_eV": 0.34, "emission_peak_if_radiative_eV": 1.23, "emission_width_at_300_K_eV": 0.66}}, "structure": {"cell": {"a": 5.673, "b": 6.636, "c": 6.885, "alpha": 105.64, "beta": 109.56, "gamma": 99.34}, "sites": [["Ag", "1a", 0, 0, 0], ["Bi", "1a", 0.18, 0.5857, 0.072], ["Bi", "1a", 0.4304, 0.1922, 0.7336], ["Bi", "1a", 0.7499, 0.4104, 0.327], ["P", "1a", 0.3911, 0.6506, 0.6555], ["P", "1a", 0.8098, 0.9665, 0.4295], ["O", "1a", 0.2112, 0.6411, 0.4251], ["O", "1a", 0.2132, 0.5123, 0.7303], ["O", "1a", 0.3527, 0.3189, 0.064], ["O", "1a", 0.5036, 0.8876, 0.8157], ["O", "1a", 0.5965, 0.0818, 0.4408], ["O", "1a", 0.6054, 0.5406, 0.6436], ["O", "1a", 0.6696, 0.7254, 0.2754], ["O", "1a", 0.8249, 0.3502, 0.0138], ["O", "1a", 0.9751, 0.0839, 0.3334], ["O", "1a", 0.9912, 0.9746, 0.6555]], "relaxed_in": "r²SCAN", "starting_structure": "a guess, made by putting other elements into another crystal's structure, and relaxing or resizing it with learned potentials"}, "ground_state": {"method": "r²SCAN", "program": "our DFT code", "energy_above_hull_meV_per_atom": 5, "magnetic_order": "none"}, "notes_on_the_results": {"notes": ["Charges from +1 to −1 were calculated, in a supercell of 80 atoms whose images lie 10.8 Å apart. There, at one mean-value k-point, away from Γ, VASP relaxed eleven defect structures with PBEsol, and then, with r²SCAN, the best at each charge that the defect held. A relaxation stops, often at its first step in the second functional, once it is predicted to gain under 4 meV more in the first or 8 meV in the second, and that gain is counted. One that runs out of steps may have up to 50 meV left. The size correction (after Kumagai and Oba) uses a static permittivity of 17 to 32 by axis. Of three sites it is on the one that is lowest at a charge of −1, by 0.74 and 0.81 eV in PBEsol. Its other charges were started only there, and on another site its levels may differ.", "Aligned by the mean electrostatic potential, HSE06's valence-band top lies 0.85 eV below r²SCAN's, and its conduction-band bottom 0.29 eV above r²SCAN's, whose gap is 2.58 eV with the supercell's settings. These values leave out spin–orbit coupling, which narrows the ground state's gap by 0.46 eV. Unless it is said below, a deep level stays put while those edges move, so its depth changes by that edge's shift.", "The formation energies and levels are from single points in our DFT code with r²SCAN, at the same k-point, on the structures that VASP relaxed: the perfect cell's and the defect's at charges of +1, 0 and −1, and also as the trapped hole distorts it. The elements' energies are our DFT code's too, as the chemical potentials are. The structures, the spins, the orbitals that decide which states count and the relaxation that follows a capture are VASP's. So are r²SCAN's own gap and band edges above, and the energy by which the perfect crystal traps a carrier, which therefore compares only roughly with the energies here.", "The level (+1/−1) takes more than one electron at once (negative U), and there the charge 0 lies 0.14 eV higher.", "At a charge of −1, it has 5 O at 2.15 to 2.59 Å, where Bi had 5 O at 2.16 to 2.53 Å. At a charge of +1, it has 5 O at 1.99 to 2.12 Å, where Bi had 5 O at 2.16 to 2.53 Å, and lies 0.5 Å off the site.", "By these energies the crystal can't form from O₂ at 1000 K and 1 bar (−1.10 eV for O), so, of the growths that its competing phases allow, the one that needs the least of that gas is taken, whether or not it is the best. These energies put the crystal 5 meV per atom above its competing phases of other formulas, which is within the functional's error, so it is taken as level with them, which narrows the chemical potentials' range or fixes them.", "At a charge of 0 the defect can capture an electron from the conduction-band bottom, which frees 2.34 eV. The atoms then move, by 3.5 amu^½ Å in mass-weighted distance, and give 1.11 eV to phonons, so the emission peaks at 1.23 eV. Of that relaxation, 0.37 eV is the correction for the cell's size, mostly for the ions' polarisation beyond it. The motion and its forces are only those within the cell. By the forces that set off that motion, the phonons' mean energy is 58 meV, and so the Huang–Rhys factor is 19. That makes the band 0.59 eV wide at half its height in the cold, and 0.66 eV at 300 K. The two states' parabolas cross 0.34 eV up, which is the classical barrier to capture without light. Any error in HSE06's gap passes into these energies. This capture is at the level (0/−1), 1.38 eV above the valence-band top and 2.34 eV below the conduction-band bottom. That isn't among the levels above, since the state at a charge of 0 misses being stable by 0.14 eV where it comes nearest. In that state, with one unpaired electron and 54% of the atoms' spin on one Sn and one Ag, it has 5 O at 2.06 to 2.37 Å, where Bi had 5 O at 2.16 to 2.53 Å. Stiff modes rule the phonons' mean energy, so the Huang–Rhys factor is a lower bound. The electron is taken from its band's edge, though by this method it first traps itself in this crystal, by 0.75 eV, which would lower the zero-phonon line by as much. In our tests in GaN, this method's emission peaks were 0.15 to 0.9 eV too low."]}, "run_times": {"this_property": ["Our DFT code, r²SCAN single point, 6 runs: from 19 s (16 atoms, 48 k-points) to 66 s (80 atoms, 1 k-point, spin-polarised) on 4 vCPUs, summing to 4.0 min.", "Our DFT code, HSE06 single point with band energies (16 atoms, 48 k-points, bands at 3 k-points): 3.0 min on 16 vCPUs (AMD EPYC).", "Our DFT code, r²SCAN single point with band energies (16 atoms, 100 k-points, bands at 4 k-points): 12 s on 16 vCPUs (AMD EPYC).", "Our DFT code, r²SCAN DFPT Γ-point phonons, permittivity and Born charges with their ground state (16 atoms, 80 k-points, further k-points of its own for the field's response): 92 s on 16 vCPUs (AMD EPYC).", "pydefect, finite-size charge corrections, 20 runs: 2 to 4 s each on 4 vCPUs, summing to 59 s.", "Our DFT code, r²SCAN single point with band energies (16 atoms, 100 k-points, bands at 15 k-points): 46 s on 4 vCPUs (Intel Xeon).", "Its runs, timed or not, include those on the perfect crystal, and any on an element, but not those behind its hull of competing phases."]}}